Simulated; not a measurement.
{"formula": "NdSbO4", "space_group": "P2_1/c", "property": "relaxed structure and formation energy", "method": {"name": "r²SCAN", "program": "our DFT code", "known_error": "On compounds of trivalent lanthanides with 4f in the core in our tests, it missed measured volumes by 1.5% and five formation enthalpies by 0.1 eV per atom on average. Its competing phases and elements may have used any of our builds. Put on one zero, their energies agreed within 0.13 meV per atom in nine of ten, but about one magnetic run in fifty ended in another state."}, "notes": ["A learned potential took the relaxation's first steps, and DFT finished it. No distortion of lower symmetry was looked for, except any that an order of spins or orbitals brings, so the crystal may be unstable against one.", "The values with spin–orbit coupling rest on a further run, with no atom moved. All the others leave it out. In our tests on six compounds, our DFT code and VASP differed by 0.01 eV per atom on average in the coupling's effect on the formation energy.", "The hull is built from a list of measured and predicted phases of these elements, in the same method. Most of those were relaxed by a learned potential and then loosely by DFT, which in a few left the potential's cell as it was.", "A label such as O1 counts that element's sites, in the structure's order.", "The formation energy is relative to double hcp Nd, rhombohedral Sb and O₂ molecules.", "Nd is calculated as trivalent, with its 4f electrons held in the core, so their moment and levels are left out. Its PAW file is pslibrary's, regenerated with an added f projector that was set by agreement with VASP.", "Holding 4f in the core leaves false steps in formation energy from one lanthanide to the next. In our tests against measurement, and relative to La₂O₃, the sesquioxides in plain r²SCAN are bound too weakly by 0.4 eV for each Pr, 0.25 for Nd and 0.1 for Sm, and too strongly by up to 0.1 for Tb to Er and 0.2 for Tm. Gd's and Lu's, with 4f in the valence, are 0.15 and 0.2 too weak on that scale. The steps are smaller in alloys. The energy above the hull mostly cancels these steps. A frozen 4f shell overstates the lanthanides' contraction. In our r²SCAN tests against measured cells, insulators' volumes were typically 2% too large with Pr or Nd and 1 to 2% too small with Dy to Tm, against 0.5% too large with Y, La or Lu.", "The gap in r²SCAN is usually too narrow, but the 4f levels that are left out, above all Pr's and Tb's, can really lie inside a wide gap, and make the real one narrower still.", "Its values with spin–orbit coupling are our DFT code's without it, plus the changes that VASP finds in r²SCAN, since our DFT code can't add it with our PAW files that hold 4f electrons in the core."], "structure": {"cell": {"a": 7.678, "b": 5.52, "c": 7.675, "beta": 100.36}, "sites": [["Nd", "4e", 0.1508, 0.2258, 0.3994], ["Sb", "4e", 0.3365, 0.7317, 0.1987], ["O", "4e", 0.1203, 0.5237, 0.1735], ["O", "4e", 0.1729, 0.5032, 0.6298], ["O", "4e", 0.3325, 0.6417, 0.9452], ["O", "4e", 0.4398, 0.0886, 0.7968]], "relaxed_in": "r²SCAN", "before_relaxation": {"source": "a calculated one from the Materials Project", "space_group": "P2_1/c", "cell": {"a": 7.675, "b": 5.515, "c": 7.663, "beta": 100.32}, "sites": [["Nd", "4e", 0.1504, 0.2259, 0.399], ["Sb", "4e", 0.3367, 0.7317, 0.1983], ["O", "4e", 0.1204, 0.5233, 0.173], ["O", "4e", 0.1723, 0.5033, 0.6292], ["O", "4e", 0.333, 0.6409, 0.9448], ["O", "4e", 0.4397, 0.0883, 0.7975]]}}, "values": {"formation_energy_eV_per_atom": -2.553, "energy_above_hull_meV_per_atom": 0, "band_gap_eV": 3.13, "gap_is_direct": false, "least_direct_gap_eV": 3.18, "density_g_per_cm3": 6.85, "volume_Å3_per_atom": 13.33, "magnetic_order_without_4f_moments": "none", "formation_energy_with_spin_orbit_eV_per_atom": -2.543, "band_gap_with_spin_orbit_eV": 3.13, "least_direct_gap_with_spin_orbit_eV": 3.17, "dimensions_of_bonding": 3, "is_polar": false, "nearest_neighbours_Å": {"Sb–O": 1.94, "Nd–O": 2.32}, "neighbours": {"Nd": "8 O at 2.32 to 2.87 Å [1 more O at 3.52 Å]", "Sb": "6 O at 1.94 to 2.03 Å [SbO₆ octahedron, angles 78 to 99°]", "O1": "1 Sb at 2.00 Å and 3 Nd (1 at 2.34, 1 at 2.37 and 1 at 2.56 Å)", "O2": "1 Sb at 1.94 Å and 3 Nd (1 at 2.32, 1 at 2.46 and 1 at 2.87 Å)", "O3": "2 Sb at 2.00 and 2.02 Å (145° apart) and 1 Nd at 2.45 Å", "O4": "2 Sb at 1.98 and 2.03 Å (136° apart) and 1 Nd at 2.69 Å"}, "shortest_distances_of_other_pairs_Å": {"Nd–Sb": 3.54, "Sb–Sb": 3.72, "Nd–Nd": 3.85}, "lowest_mixture_of_other_formulas": [{"formula": "NdSb3O9", "space_group": "Cmcm", "share_of_atoms": 0.542, "formation_energy_eV_per_atom": -1.98, "structure_is_by_analogy": true}, {"formula": "Nd3SbO7", "space_group": "Cmcm", "share_of_atoms": 0.458, "formation_energy_eV_per_atom": -3.105, "structure_is_from": "the Materials Project"}], "energy_above_that_mixture_meV_per_atom": -57}, "notes_on_the_results": {"notes": ["Through its 8 O, Nd shares edges with 6 Nd and 4 Sb, and corners with 2 Sb. Through its 6 O, Sb shares edges with 4 Nd, and corners with 2 Nd and 4 Sb (Sb–O–Sb 136 to 145°).", "Learned potentials relaxed some other structures of this formula and put them higher, and DFT didn't calculate them, so one may still be lower. The nearest are in space groups C2/c and I4_1/a, and are estimated to lie about 40 and 60 meV per atom higher.", "The relaxed crystal is itself among the listed phases, one from the Materials Project, and the Materials Project or the COD lists a sample in its space group.", "No moments survive from a start with parallel spins.", "The band gap is indirect, from a point near k = (0.23, 0, −0.29) to Γ. At their nearest, the two edges' k-points lie 0.28 Å⁻¹ apart. The least direct gap lies at Γ. Here k is in the reciprocal axes of the conventional cell.", "In VASP's r²SCAN, the gap with spin–orbit coupling is 3.11 eV, against 3.12 eV without it."]}, "run_times": {"relaxation_and_ground_state": ["The learned potential PET-OMat, first guess at the structure, which DFT may not use (24 atoms): 8 s on 4 vCPUs (Intel Xeon).", "Our DFT code, r²SCAN single point (24 atoms, 32 k-points, spin-polarised): 23 s on 4 vCPUs (AMD EPYC).", "Our DFT code, r²SCAN single point (24 atoms, 120 k-points): 9 s on 16 vCPUs (AMD EPYC).", "Our DFT code, r²SCAN relaxation (24 atoms, 32 k-points, 6 steps): 11 s on 16 vCPUs (AMD EPYC).", "Our DFT code, r²SCAN single point with band energies (24 atoms, 32 k-points, bands at 92 k-points): 14 s on 16 vCPUs (AMD EPYC).", "Our DFT code, r²SCAN single point with band energies, 2 runs (24 atoms, 32 k-points): 18 s (bands at 11 k-points) and 19 s (bands at 16 k-points) on 4 vCPUs (AMD EPYC)."]}}